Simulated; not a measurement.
{"formula": "Li2CoGeO4", "space_group": "Pc", "property": "altermagnetism and spin splitting", "method": {"name": "r²SCAN+U (U = 2.3 eV on Co)", "program": "dft", "known_error": "Its classing of a given order agreed with a second analysis for all 137 antiferromagnets in our tests, so it is as sure as the calculated order and structure."}, "notes": ["In the calculated order, spins are opposed in half of the Co–Co pairs at 4.43 Å and in all at 5.02 Å. The real crystal's pattern can be another.", "The remaining notes are on the crystal's structure and ground state.", "In our tests on oxides, the gap in r²SCAN with a U missed measured ones by 0.5 eV on average, and was about as often too wide as too narrow.", "r²SCAN+U can choose the wrong magnetic order, or give one to a crystal that really has none."], "values": {"is_altermagnet": false, "largest_spin_moment_within_a_sphere_μB": 2.5, "best_other_order_less_best_altermagnet_meV_per_magnetic_atom": -2.8}, "structure": {"cell": {"a": 5.021, "b": 5.459, "c": 8.085, "beta": 128.3}, "sites": [["Li", "2a", 0, 0.1626, 0], ["Li", "2a", 0.2507, 0.3273, 0.7513], ["Co", "2a", 0.7443, 0.3348, 0.2457], ["Ge", "2a", 0.4938, 0.1676, 0.5002], ["O", "2a", 0.1429, 0.1746, 0.5005], ["O", "2a", 0.3739, 0.3229, 0.2716], ["O", "2a", 0.6068, 0.1371, -0.001], ["O", "2a", 0.8371, 0.3187, 0.7288]], "relaxed_in": "r²SCAN+U (U = 2.3 eV on Co)", "starting_structure": "a calculated one from the Alexandria database"}, "ground_state": {"method": "r²SCAN+U", "program": "dft", "energy_above_hull_meV_per_atom": 0, "magnetic_order": "antiferromagnetic"}, "notes_on_the_results": {"notes": ["It isn't an altermagnet, since a translation takes one spin's atoms to the other's, which makes the two spins' bands the same at every k-point. Of the orders that were searched, the best altermagnet lies 2.8 meV per Co higher. That compares the best order of each sort on the structure and k-points of the search's rougher runs, and so leaves out what each gains by relaxing."]}}